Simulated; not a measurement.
{"formula": "Na6NiCl8", "space_group": "Fm-3m", "property": "effective masses", "method": {"name": "r²SCAN+U without spin–orbit coupling or phonons, as the bare bands' conductivity masses, averaged over each edge's carriers at 300 K", "program": "The DFT code and BoltzTraP2 26.3.1"}, "notes": ["The distance to the next band is the least at one k-point, among the states within 0.1 eV of the edge.", "The masses are averaged over magnetic domains.", "The moments are held in their order, which a real crystal may have lost at 300 K. Another order, even of nearly the same energy, can halve or double a heavy mass.", "These masses can depend strongly on the U, and with the same U two codes differed by a quarter in one of our tests. Real carriers in such a crystal may hop as small polarons, which are left out.", "The remaining notes are on the crystal's structure and ground state.", "In our tests on five chlorides and bromides, the gap in r²SCAN with a U was up to 1.5 eV too narrow.", "r²SCAN+U can choose the wrong magnetic order, or give one to a crystal that really has none."], "caution": "Some of these results are doubtful; see the notes after them.", "values": {"electron_mass_mₑ": 10, "electron_density_of_states_mass_mₑ": 7.3, "effective_density_of_conduction_states_at_300_K_per_cm3": 5e+20, "distance_to_the_next_conduction_band_of_its_spin_eV": 0.0, "hole_mass_mₑ": 4.6, "hole_density_of_states_mass_mₑ": 4.8, "effective_density_of_valence_states_at_300_K_per_cm3": 2.6e+20, "distance_to_the_next_valence_band_of_its_spin_eV": 0.02}, "structure": {"cell": {"a": 11.102}, "sites": [["Na", "24d", 0, 0.25, 0.25], ["Ni", "4a", 0, 0, 0], ["Cl", "8c", 0.25, 0.25, 0.25], ["Cl", "24e", 0.2215, 0, 0]], "relaxed_in": "r²SCAN+U (U = 2.4 eV on Ni)", "starting_structure": "a calculated one, made by putting other elements into a structure from the Materials Project or the Crystallography Open Database and relaxing it with the learned potential PET-OMat"}, "ground_state": {"method": "r²SCAN+U", "program": "dft", "energy_above_hull_meV_per_atom": 6, "magnetic_order": "antiferromagnetic"}, "notes_on_the_results": {"notes": ["The magnetic cell is twice as large as the crystal's primitive cell. That folds the bands, so the next band can be the same one, brought from another wavevector.", "The remaining notes are on the crystal's structure and ground state.", "The spins lie 7.9 Å or more apart and hardly couple, so they would be paramagnetic at all but the lowest temperatures."], "on_the_method": {"known_error": "We have no test on magnets or on bands as narrow as its electrons' and holes', whose masses depend strongly on the functional and the U, and whose real carriers often hop as small polarons."}}, "run_times": {"this_property": ["r²SCAN+U single point with band energies, 6 runs (30 atoms, 64 k-points, spin-polarised): from 18 s (bands at 1 k-point) to 4.2 min (bands at 320 k-points) on 16 vCPUs (Intel Xeon), summing to 9.6 min.", "BoltzTraP2, band interpolation and Boltzmann transport (30 atoms, 16 bands, 129 irreducible k-points): 4 s on 4 vCPUs (Intel Xeon).", "Together these used 2.6 vCPU-hours."]}}